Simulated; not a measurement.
{"formula": "HfSe3", "space_group": "P2_1/m", "property": "point defect", "of": {"defect": "Se vacancy", "site": ["Se", "2e", 0.6117, 0.25, 0.8307]}, "method": {"name": "HSE06 supercell at one k-point, with the atoms held where r²SCAN+rVV10 left them after a search in PBEsol, and corrected for its size", "program": "VASP 6.6.1, with our DFT code for the band gap and the permittivities, and pydefect 0.10.1 for the correction", "known_error": "Seven anion vacancies' levels were 0.5 eV from measured ones on average."}, "notes": ["Only the nearest neighbours are listed, so longer bonds may be left out.", "The remaining notes are on the crystal's structure and ground state.", "With spin–orbit coupling a gap in r²SCAN+rVV10 is usually too narrow, so it needn't be nearer the real one than the gap without."], "caution": "The crystal's structure or ground state is in some doubt; see the notes after the results.", "values": {"host_band_gap_eV": 0.94, "stable_charges": [0], "transition_levels": []}, "structure": {"cell": {"a": 5.404, "b": 3.726, "c": 9.464, "beta": 97.66}, "sites": [["Hf", "2e", 0.214, 0.25, 0.3435], ["Se", "2e", 0.047, 0.25, 0.8259], ["Se", "2e", 0.6117, 0.25, 0.8307], ["Se", "2e", 0.7372, 0.25, 0.4469]], "relaxed_in": "r²SCAN+rVV10", "starting_structure": "a calculated one from the Materials Project"}, "ground_state": {"method": "r²SCAN+rVV10", "program": "our DFT code", "energy_above_hull_meV_per_atom": 0, "magnetic_order": "none"}, "notes_on_the_results": {"notes": ["Charges from +2 to −2 were calculated, in a supercell of 48 atoms whose images lie 10.3 Å apart. There, at one mean-value k-point, away from Γ, VASP relaxed twelve defect structures with PBEsol, and then, with r²SCAN+rVV10, the best at each charge that the defect held. A relaxation stops, often at its first step in the second functional, once it is predicted to gain under 4 meV more in the first or 8 meV in the second, and that gain is counted. One that runs out of steps may have up to 50 meV left. The size correction (after Kumagai and Oba) uses a static permittivity of 6.7 to 16.5 by axis. Of three sites it is on the one that is lowest at a charge of 0, by 0.00 and 2.62 eV in PBEsol. Its other charges were started only there, and on another site its levels may differ.", "VASP then ran HSE06 on one of the defect's structures and on the perfect cell, with the atoms held. Those are the states that were stable in r²SCAN or might become so, and the hybrid hasn't tested any other charge. The valence-band top is the perfect cell's highest level, moved by r²SCAN's step from its k-point to the true top, and the gap of 0.9 eV is HSE06's by our DFT code. These values leave out spin–orbit coupling, which narrows the ground state's gap by 0.11 eV.", "The defect is neutral at every Fermi level, with no level found in the gap. No positive state was found to be stable in the gap. No negative state was found to be stable in the gap.", "Counting from the valence-band top, the study from r²SCAN+rVV10's energies, in the same gap, has no level in the gap.", "At a charge of 0, one Se atom nearby moves 1.2 Å, to lie between two empty sites, and then has 2 Hf at 2.55 Å.", "The remaining notes are on the crystal's structure and ground state.", "At its size, the gap in r²SCAN+rVV10 is typically 20 to 40% too narrow, by our tests, and can be under half the real one."]}, "run_times": {"this_property": ["Our DFT code, r²SCAN single point, 2 runs (8 atoms): 7 s (48 k-points) and 14 s (210 k-points) on 4 vCPUs (AMD EPYC).", "Our DFT code, r²SCAN single point with band energies (8 atoms, 126 k-points, bands at 191 k-points): 7 s on 16 vCPUs (AMD EPYC).", "Our DFT code, r²SCAN single point with band energies, 3 runs (8 atoms): from 10 s (126 k-points, bands at 19 k-points) to 12 s (126 k-points, bands at 24 k-points) on 4 vCPUs (AMD EPYC), summing to 33 s.", "Our DFT code, HSE06 single point with band energies (8 atoms, 80 k-points, bands at 4 k-points): 2.0 min on 16 vCPUs (Intel Xeon).", "Our DFT code, r²SCAN DFPT Γ-point phonons, permittivity and Born charges with their ground state (8 atoms, 126 k-points, 840-point k-mesh for the density and further k-points of its own for the field's response): 11 min on 16 vCPUs (AMD EPYC).", "pydefect, finite-size charge corrections, 8 runs: 2 to 3 s each on 4 vCPUs (AMD EPYC), summing to 17 s.", "Its runs, timed or not, include those on the perfect crystal, and the semilocal search for the defect's structures."]}}